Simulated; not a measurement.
{"property": "formation energy and charge levels of a defect in a 2D semiconductor or insulator", "host": "monolayer GeSe (puckered)", "formula": "GeSe", "defect": "Zn on a site of Ge", "symbol": "Zn_Ge", "series": ["Atoms on a site of Ge, in monolayer GeSe, with what is put in changing", "Monolayers with Zn on the site of a cation, with the host changing"], "method": "Plane-wave PAW DFT in our DFT code, on a free-standing monolayer that repeats only in its plane, with no symmetry and no vibrations. r²SCAN+rVV10 made 82 rough relaxations in a cell of 48 sites at one k-point, from different sites, remade bonds, random moves and net spins, and from the lowest neutral shapes among 120 relaxations in the learned potential PET-MAD and in another. r²SCAN+rVV10 relaxed the lowest few at each charge in the main cell of 100 sites at Γ, and HSE06, which has no dispersion here, relaxed the lowest few of those, and each charge's shape at the next. r²SCAN+rVV10 also tried HSE06's lowest. rev-vdW-DF2 relaxed only r²SCAN+rVV10's lowest, or failing that HSE06's. Each of these three functionals has its own lattice, which is held. Forces were brought under 0.025 eV/Å. The charges from −2 to +2 were tried. The screened hybrid is a single point on HSE06's structure. It is r²SCAN with a share of exact exchange that follows the sheet's calculated screening, from 8% at short range to 100% at long range. Spin–orbit coupling is only in the values that name it, which are single points with any moment along the normal. Each listed charge's lowest state in the main cell was tested by our DFT code's search for lower electronic states. A charged cell is corrected to a lone defect by our own form of the dielectric-slab correction (after Komsa and others, Phys. Rev. X 4, 031044), with r²SCAN+rVV10's static polarisabilities and the far atoms' potentials.", "lab_check_and_known_error": "This kind missed its lab check for levels, sites and ionisation energies, and passed it for the type of doping. The levels were measured by tunnelling in Mo and W dichalcogenides on substrates, while these sheets are free, and are themselves uncertain by 0.1 to 0.35 eV. With spin–orbit shifts added, HSE06's one-electron levels missed 21 measured depths by 0.30 eV on average (14% of the gap, against a mark of 10%), mostly by being shallower, and ordered 87% of clearly different pairs rightly. Its charge transition levels missed 12 by 0.29 eV (15%), the screened hybrid's by 0.27 (14%), and both ordered only 55% rightly. HSE06 had the measured type of doping in 24 of 26 cases, and the site, shape or spin in 10 of 14, some of them measured on thicker crystals, and two hosts' ionisation energies missed by 3% on average. Before doubtful measurements were set aside those were 25 of 29, 10 of 15 and, for three hosts, 6%. No formation energy was checked against a measurement. In r²SCAN+rVV10, and mostly in Mo and W dichalcogenides, a cell about twice as large moved formation energies and levels by 0.02 eV on average (under 1% of the mean energy or gap), though a shallow carrier's can move by 0.2. In that functional VASP repeated 49 formation energies to 0.02 eV on average (0.7% of their mean size), and 99 levels to under 0.01 eV (0.3% of the gap). In 59 cases from across this kind, a search with three times the starts found an HSE06 state that was over 0.1 eV lower (4% of a typical gap) at 10 of 195 charges, by up to 0.85 eV, though at none in a Mo or W dichalcogenide.", "definitions": "A defect counts as named while its guests stay near their sites and no other atom leaves its own by most of a bond. Other defects of the same atoms, such as swaps, weren't searched in full. Charge transition levels are thermodynamic, between the lowest shapes and spins found at each charge, and include the weakly screened energy of charging a sheet in vacuum. Of the band gaps, only the screened hybrid's and G₀W₀'s have that energy too, so a level just beyond another method's edge (a negative depth) can be inside a free sheet's gap. The screened hybrid's depths can be a few tenths of an eV too large, as its gap is mostly wider than G₀W₀'s and lacks spin–orbit coupling. A substrate or a dielectric would narrow the gap, and make donors and acceptors shallower. A carrier spreads over the cell if its mean weight on the outer half of the atoms is over 60% of that on all. A charge that is only such a carrier isn't counted, and a method that doesn't hold a charge has no value for its levels. A defect that is positive at mid-gap acts as a donor, and one that is negative as an acceptor, while a neutral one may still be a deep trap. There two charges are given where a level lies within 0.1 eV, and a neutral defect's spread carrier counts as given up. The screening length is 2π times the in-plane polarisability. One-electron levels are Kohn–Sham eigenvalues above that method's valence band, aligned by the far atoms with no charge correction. They're among the ten bands on either side of the last filled one, less those that spread over the cell. Without spin or spin–orbit coupling each holds two electrons. HSE06's solid reservoirs have r²SCAN+rVV10's cells, which are scaled to its own minimum unless they hold layers, chains or molecules. In a limit that is rich in one of the host's elements, the monolayer sets the other's, and no further compound is considered. A method in which the monolayer is unstable against its elements has no such limits. Heights count from the bent sheet, and nearest atoms are in Å from the defect's middle, with z along the normal. Moments are Hirshfeld's. A small v is a vacancy.", "notes": ["Zn_Ge(+2) fits the model of its charge poorly, so its correction is less sure.", "Zn_Ge(+2) ended with another shape in rev-vdW-DF2 than it started with.", "Zn_Ge(-2) fits the model of its charge poorly, so its correction is less sure.", "At the charge +1, HSE06 didn't hold a further hole at the defect.", "In HSE06 and the screened hybrid the charge -1 is stable over less than 0.15 eV, which is within the method's error.", "In the screened hybrid the charge -2 is stable over less than 0.15 eV, which is within the method's error."], "host_values": {"lattice_constants_Å": {"HSE06": [3.798, 4.605], "r²SCAN+rVV10": [3.765, 4.633], "rev-vdW-DF2": [3.96, 4.285]}, "bonds_in_HSE06_Å": {"Ge–Se": [2.52, 2.57]}, "band_gap_eV": {"HSE06": 1.91, "screened hybrid": 2.65, "r²SCAN+rVV10": 1.61, "rev-vdW-DF2": 1.19, "r²SCAN+rVV10 with spin–orbit coupling": 1.57, "G₀W₀ from r²SCAN, on HSE06's structure": 2.65}, "valence_band_from_the_vacuum_eV": {"HSE06": -5.12, "screened hybrid": -5.51, "r²SCAN+rVV10": -4.99, "rev-vdW-DF2": -4.71, "r²SCAN+rVV10 with spin–orbit coupling": -4.97}, "static_screening_length_in_r²SCAN+rVV10_Å": 46.0, "carriers_trapped_by_the_perfect_sheet": {"about": "In the same cells and methods, the sheet with no defect was searched for a pair of holes or of electrons that traps itself, from joined atoms and broken bonds, and in HSE06 for a single carrier, from a few distortions. A positive depth means that they are lower trapped than in the band, and a negative one that the state is metastable. No barrier to trapping was calculated, and none of this was checked against a measurement.", "states": [{"carriers": "an electron", "structure_in_HSE06": "No bond is made or broken. The largest moment is 0.23 μB, on Ge.", "transition": "(0/-1)", "below_the_conduction_band_eV": {"HSE06": -0.34, "screened hybrid": 0.04}}, {"carriers": "two electrons", "structure_in_HSE06": "Of the host's atoms, these have drawn together: Ge–Ge from 3.94 to 2.61 Å, Ge–Se from 3.45 to 2.61 Å and Ge–Se from 3.45 to 2.74 Å. Of the host's atoms, these have drawn apart: Ge–Se from 2.57 to 3.12 Å, Ge–Se from 2.57 to 3.16 Å and Ge–Se from 2.57 to 3.47 Å. The sheet bends by 0.3 Å across the cell.", "transition": "(0/-2)", "below_the_conduction_band_eV": {"HSE06": -0.17, "screened hybrid": 0.22, "r²SCAN+rVV10": -0.33}}]}, "formation_energy_eV_per_formula_unit": {"HSE06": -0.36, "r²SCAN+rVV10": -0.17, "rev-vdW-DF2": -0.29}}, "formation_energy_when_neutral_eV": {"from hcp Zn and diamond-structure Ge": {"HSE06": -0.75, "r²SCAN+rVV10": -0.65, "rev-vdW-DF2": -0.34}, "on the two limits": "They are lower bounds, since a guest's own compounds with the host's elements may form first, which can raise them by several eV.", "Ge-rich, with Zn from hcp Zn": {"HSE06": -0.75, "r²SCAN+rVV10": -0.65, "rev-vdW-DF2": -0.34}, "Se-rich, with Zn from hcp Zn": {"HSE06": -1.11, "r²SCAN+rVV10": -0.82, "rev-vdW-DF2": -0.64}}, "charge_with_the_Fermi_level_at_mid_gap": {"HSE06": "0", "screened hybrid": "0", "r²SCAN+rVV10": "0", "rev-vdW-DF2": "0"}, "charges_stable_within_the_gap": {"HSE06": [0, -1], "screened hybrid": [0, -1, -2]}, "charge_transition_levels": [{"transition": "(+2/0)", "caution": "Some of these results are doubtful; see the notes after them.", "from_the_vacuum_eV": {"HSE06": -5.63, "screened hybrid": -5.77, "r²SCAN+rVV10": -5.78, "rev-vdW-DF2": -5.61, "r²SCAN+rVV10 with spin–orbit coupling": -5.78}, "above_the_valence_band_eV": {"HSE06": -0.52, "screened hybrid": -0.26, "r²SCAN+rVV10": -0.79, "rev-vdW-DF2": -0.89, "r²SCAN+rVV10 with spin–orbit coupling": -0.81}, "below_the_conduction_band_eV": {"HSE06": 2.43, "screened hybrid": 2.91, "r²SCAN+rVV10": 2.4, "rev-vdW-DF2": 2.08, "r²SCAN+rVV10 with spin–orbit coupling": 2.38}, "notes_on_the_results": {"caution": ["At the charge +2 the carrier is lower when spread over the cell in r²SCAN+rVV10, where a higher state that holds it is counted."]}}, {"transition": "(0/-1)", "from_the_vacuum_eV": {"HSE06": -3.26, "screened hybrid": -3.35, "r²SCAN+rVV10": -3.37, "rev-vdW-DF2": -3.31, "r²SCAN+rVV10 with spin–orbit coupling": -3.37}, "above_the_valence_band_eV": {"HSE06": 1.85, "screened hybrid": 2.16, "r²SCAN+rVV10": 1.62, "rev-vdW-DF2": 1.4, "r²SCAN+rVV10 with spin–orbit coupling": 1.6}, "below_the_conduction_band_eV": {"HSE06": 0.05, "screened hybrid": 0.49, "r²SCAN+rVV10": -0.01, "rev-vdW-DF2": -0.21, "r²SCAN+rVV10 with spin–orbit coupling": -0.03}}, {"transition": "(-1/-2)", "from_the_vacuum_eV": {"HSE06": -3.2, "screened hybrid": -3.23, "r²SCAN+rVV10": -3.18, "rev-vdW-DF2": -3.19, "r²SCAN+rVV10 with spin–orbit coupling": -3.19}, "above_the_valence_band_eV": {"HSE06": 1.92, "screened hybrid": 2.28, "r²SCAN+rVV10": 1.8, "rev-vdW-DF2": 1.52, "r²SCAN+rVV10 with spin–orbit coupling": 1.78}, "below_the_conduction_band_eV": {"HSE06": -0.01, "screened hybrid": 0.37, "r²SCAN+rVV10": -0.2, "rev-vdW-DF2": -0.33, "r²SCAN+rVV10 with spin–orbit coupling": -0.22}, "notes_on_the_results": {"caution": ["In HSE06 and the screened hybrid the perfect sheet's own level for trapped electrons is deeper than this one or within 0.2 eV of it, so in this step the defect holds them little better, if at all."]}}], "agreement_of_the_methods": "HSE06, r²SCAN+rVV10 and rev-vdW-DF2 agree on the sign of the formation energy from the elements, and span 0.41 eV, or 55% of the largest. HSE06, screened hybrid, r²SCAN+rVV10 and rev-vdW-DF2 agree on its charge at mid-gap. From the vacuum, the 4 functionals' (+2/0) levels span 0.17 eV, or 9% of HSE06's gap. From the vacuum, the 4 functionals' (0/-1) levels span 0.11 eV, or 6% of HSE06's gap. From the vacuum, the 4 functionals' (-1/-2) levels span 0.05 eV, or 3% of HSE06's gap.", "states": [{"charge": 2, "method": "HSE06", "net_spin_μB": 0, "structure": "One Se lies 0.76 Å beyond the sheet's outer plane of atoms, with 2 Ge at 2.37 and 2.60 Å and 1 Zn at 2.71 Å. One Se lies 0.33 Å inwards and 1.02 Å sideways from a site of Se, with 1 Zn at 2.44 Å and 2 Ge at 2.53 and 2.58 Å. From it, that site's other neighbours are 1 Ge at 4.03 Å. One Zn lies 0.76 Å inwards and 0.16 Å sideways from a site of Ge, with 4 Se at 2.42, 2.44, 2.56 and 2.71 Å. A site of Se is empty, and around it Ge–Ge is 4.26 Å, against 3.80 Å in the perfect sheet. Of the host's atoms, these have drawn together: Ge–Se from 3.45 to 2.73 Å. The sheet bends by 0.2 Å across the cell.", "Bader_charges_e": ["Se -0.65", "Se -0.79", "Zn +0.83"], "one_electron_levels_in_the_gap_eV": {"HSE06": ["1.58: empty, 52% on Ge, 46% on Se"], "r²SCAN+rVV10 with spin–orbit coupling": ["1.10 (×2): empty"]}, "charge_correction_eV": 2.18, "nearest_atoms": ["Se -0.29 -1.07 -1.93", "Se -0.72 1.56 0.89", "Zn 0.44 -0.57 0.63", "Ge 0.44 3.82 1.30", "Ge -1.35 1.26 -1.54", "Se 2.43 -1.86 1.11", "Ge -1.22 -2.88 -0.72", "Se -1.40 -2.12 1.52", "Ge -3.45 4.51 1.24", "Ge 2.75 2.30 -1.05", "Ge 2.53 -2.68 -1.28", "Ge -3.37 -0.40 1.43", "Se -3.49 0.06 -1.06", "Se 2.62 2.51 1.42", "Se 0.60 -4.43 -1.00", "Se 0.52 4.61 -1.12", "Se -3.17 4.66 -1.21", "Ge 4.40 -0.24 1.28", "Se -5.16 2.65 1.25", "Se 4.43 0.43 -1.18"]}, {"charge": 0, "method": "HSE06", "net_spin_μB": 0, "structure": "One Zn lies 0.68 Å inwards and 0.47 Å sideways from a site of Ge, with 3 Se at 2.38 and 2.41 (×2) Å. The sheet bends by 0.2 Å across the cell.", "Bader_charges_e": ["Zn +0.80"], "one_electron_levels_in_the_gap_eV": {"HSE06": [], "r²SCAN+rVV10 with spin–orbit coupling": []}, "nearest_atoms": ["Zn 0.00 0.00 0.49", "Se 0.00 1.20 -1.56", "Se -1.96 -1.23 1.14", "Se 1.96 -1.23 1.14", "Ge 1.96 -1.88 -1.33", "Ge -1.97 -1.88 -1.33", "Se -1.88 3.28 1.01", "Se 1.88 3.28 1.01", "Ge -3.82 0.53 1.15", "Ge 3.82 0.53 1.15"], "next_states_found": [{"higher_by_eV": {"HSE06": 0.34}, "net_spin_μB": 0, "structure": "One Se lies 0.67 Å outwards and 1.16 Å sideways from a site of Se, with 2 Ge at 2.46 and 2.63 Å and 1 Zn at 2.52 Å. From it, that site's other neighbours are 1 Ge at 3.54 Å. One Zn lies 0.51 Å inwards and 0.16 Å sideways from a site of Ge, with 4 Se at 2.46 and 2.52 (×3) Å. Those two sites are 3.44 Å apart. Of the host's atoms, these have drawn together: Ge–Ge from 3.94 to 2.67 Å. The sheet bends by 0.3 Å across the cell."}]}, {"charge": -1, "method": "HSE06", "net_spin_μB": 1, "structure": "One Se lies 0.53 Å outwards and 1.18 Å sideways from a site of Se, with 1 Zn at 2.49 Å and 2 Ge at 2.52 and 2.57 Å. From it, that site's other neighbours are 1 Ge at 3.45 Å. One Zn lies 0.51 Å inwards and 0.14 Å sideways from a site of Ge, with 4 Se at 2.46, 2.50 (×2) and 2.53 Å. Around a taken site of Se, Ge–Ge has closed from 3.94 to 2.78 Å. Those two sites are 3.45 Å apart. The sheet bends by 0.2 Å across the cell.", "largest_moments_μB": ["Ge 0.38", "Ge 0.20", "Se 0.13"], "Bader_charges_e": ["Se -0.77", "Zn +0.82"], "one_electron_levels_in_the_gap_eV": {"HSE06": ["0.69: up, filled, 62% on Ge, 37% on Se", "1.61: down, empty, 68% on Ge, 31% on Se"], "r²SCAN+rVV10 with spin–orbit coupling": ["0.67: filled", "1.32: empty"]}, "charge_correction_eV": 0.6, "nearest_atoms": ["Se 0.16 0.35 1.74", "Zn -0.99 -1.66 0.81", "Ge 0.92 0.79 -0.62", "Ge 2.42 2.73 0.69", "Ge -1.17 2.54 1.57", "Se -2.95 -3.12 1.31", "Se -1.13 -0.97 -1.54", "Se 0.86 -3.34 1.25", "Ge 2.77 -1.68 1.42", "Se -0.98 3.31 -0.92", "Ge -2.95 -3.69 -1.15", "Se -3.20 1.14 1.11", "Ge 0.87 -3.84 -1.20", "Se 2.70 -1.06 -1.01", "Se 4.56 1.42 1.00", "Ge -3.03 0.63 -1.41", "Ge -4.94 -1.53 1.28"]}, {"charge": -2, "method": "HSE06", "net_spin_μB": 0, "structure": "One Se lies 0.49 Å outwards and 1.17 Å sideways from a site of Se, with 1 Zn at 2.45 Å and 2 Ge at 2.55 Å. From it, that site's other neighbours are 1 Ge at 3.42 Å. One Zn lies 0.48 Å inwards and 0.15 Å sideways from a site of Ge, with 4 Se at 2.45, 2.47 and 2.52 (×2) Å. Those two sites are 3.44 Å apart. Of the host's atoms, these have drawn together: Ge–Ge from 3.94 to 2.62 Å and Ge–Se from 3.45 to 2.64 Å. Of the host's atoms, these have drawn apart: Ge–Se from 2.57 to 3.14 Å and Ge–Se from 2.57 to 3.54 Å. The sheet bends by 0.2 Å across the cell.", "Bader_charges_e": ["Se -0.78", "Zn +0.82"], "one_electron_levels_in_the_gap_eV": {"HSE06": ["0.73: filled, 73% on Ge, 26% on Se"], "r²SCAN+rVV10 with spin–orbit coupling": ["0.74 (×2): filled"]}, "charge_correction_eV": 2.36, "nearest_atoms": ["Se 0.14 0.35 1.63", "Zn -0.96 -1.66 0.75", "Ge 1.08 0.97 -0.67", "Ge 2.49 2.68 0.75", "Ge -1.23 2.48 1.47", "Se -2.97 -3.11 1.23", "Se -1.32 -1.42 -1.69", "Se 0.90 -3.32 1.21", "Ge 2.79 -1.62 1.36", "Ge -2.88 -3.50 -1.28", "Se -3.21 1.05 0.92", "Se -0.98 3.34 -0.98", "Ge 0.91 -3.80 -1.25", "Ge -3.04 0.41 -1.59", "Se 2.74 -1.02 -1.06", "Se 4.64 1.35 0.99", "Ge -4.98 -1.60 1.18"]}], "lowest_neutral_shapes_of_the_search": [{"method": "r²SCAN+rVV10, roughly, in the small cell", "above_the_lowest_eV": 0.0, "net_spin_μB": 0, "structure": "One Zn lies 0.70 Å inwards and 0.49 Å sideways from a site of Ge, with 3 Se at 2.37 and 2.39 (×2) Å."}, {"method": "r²SCAN+rVV10, roughly, in the small cell", "above_the_lowest_eV": 0.51, "net_spin_μB": 0, "structure": "One Se lies 0.67 Å outwards and 1.21 Å sideways from a site of Se, with 2 Ge at 2.45 and 2.65 Å and 1 Zn at 2.51 Å. From it, that site's other neighbours are 1 Ge at 3.51 Å. One Zn lies 0.54 Å inwards and 0.16 Å sideways from a site of Ge, with 4 Se at 2.44, 2.50 (×2) and 2.53 Å. Those two sites are 3.46 Å apart. Of the host's atoms, these have drawn together: Ge–Ge from 3.95 to 2.66 Å. The sheet bends by 0.2 Å across the cell."}], "run_times": ["r²SCAN+rVV10 single point in our DFT code (48 atoms): 20 s on 4 vCPUs (AMD EPYC).", "r²SCAN+rVV10 rough relaxations of the search, up to eight in turn, in our DFT code, 17 runs (48 atoms): 45 to 1,195 s each on 4 vCPUs (AMD EPYC, Intel Xeon).", "relaxations with a learned potential, and not DFT (48 atoms): 9 s on one shared H100.", "relaxations with the learned potential PET-MAD, and not DFT (48 atoms): 105 s on 16 vCPUs (AMD EPYC).", "r²SCAN+rVV10 single point in our DFT code, 6 runs (100 atoms): 39 to 132 s each on 16 vCPUs (AMD EPYC, Intel Xeon).", "r²SCAN+rVV10 relaxation in our DFT code, 8 runs (100 atoms): 88 to 1,669 s each on 16 vCPUs (AMD EPYC, Intel Xeon).", "HSE06 single point in our DFT code (100 atoms): 10 s on one H200.", "HSE06 relaxation in our DFT code, 10 runs (100 atoms): 13 to 34 s each on one H100.", "HSE06 search for a lower electronic state in our DFT code, 4 runs (100 atoms): 36 to 53 s each on one H100.", "r²SCAN+rVV10 search for a lower electronic state in our DFT code, 4 runs (100 atoms): 213 to 501 s each on 16 vCPUs (AMD EPYC, Intel Xeon).", "screened hybrid single point in our DFT code (100 atoms): 30 s on one H200.", "screened hybrid single point with a search for a lower electronic state in our DFT code, 4 runs (100 atoms): 42 to 97 s each on one H100.", "rev-vdW-DF2 single point in our DFT code (100 atoms): 35 s on 16 vCPUs (AMD EPYC).", "rev-vdW-DF2 relaxation with a search for a lower electronic state in our DFT code, 4 runs (100 atoms): 138 to 370 s each on 16 vCPUs (Intel Xeon).", "r²SCAN+rVV10 spin–orbit single point in our DFT code (100 atoms): 13 s on one H200.", "r²SCAN+rVV10 spin–orbit single point with a search for a lower electronic state in our DFT code, 4 runs (100 atoms): 13 to 33 s each on one H100."]}